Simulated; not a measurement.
{"formula": "SrW2O6", "space_group": "C2/m", "property": "surface energy and band edges", "of": {"face": "(0 0 1)", "termination": "half a plane of Sr, with 3 O at 1.56 Å beneath it as cut"}, "method": {"name": "r²SCAN+U (U = 3 eV on W) on a slab, with HSE06 for the band edges that are marked so", "program": "dft", "known_error": "Magnets with a gap are untested, and on ten faces of other crystals ionisation energies were on average 0.8 eV too low in r²SCAN and 0.4 eV off in HSE06, and up to 1.7 and 1.1 too low. No slab in those tests had a U."}, "notes": ["Those differ slightly, which adds to the error of any difference between the runs, and can by itself fail a check.", "The slab was started in the crystal's magnetic order, and no other was tried at the face.", "The band edges are the crystal's own, and leave out the face's states in the gap.", "The moments are sizes, for each element's outermost atoms, however deep those lie. Each is within a sphere whose radius is about 0.4 of its atom's shortest bond, so a change in that bond at the face changes the value by that alone.", "The cut leaves half of one plane on each side, and a face that ends in a whole plane can have very different values.", "The cut breaks 12.2 Sr–O (2.54 to 2.56 Å) bonds per nm², for the two new faces together.", "In the slab's middle, the orbitals that have a U started from the crystal's own filling. Near its faces they went on from a thinner slab's, which had started from that too. The free atoms were slightly shaken. The outer ions' other fillings weren't searched, and one may lie lower.", "The slab is bare and stoichiometric. A learned potential (PET-OMat) chose its cut and starting positions, from which r²SCAN+U relaxed it, with its middle held. A reconstruction may have been missed.", "The values leave out spin–orbit coupling.", "The remaining notes are on the crystal's structure and ground state.", "The gap in r²SCAN+U may be too narrow, but a U on Mo or W can also open a gap in a crystal that is really a metal.", "The magnetic orders were compared without spin–orbit coupling, which is strong on W, and can change which is lowest.", "r²SCAN+U can choose the wrong magnetic order, or give one to a crystal that really has none.", "A U can give moments to a compound with one d electron that really has none, as it does the metal SrVO₃, and VO₂, whose ions really pair."], "caution": "Some of these results are doubtful; see the notes after them.", "structure": {"cell": {"a": 5.118, "b": 9.613, "c": 5.268, "beta": 92.09}, "sites": [["Sr", "2a", 0, 0, 0], ["W", "4h", 0, 0.3416, 0.5], ["O", "4i", 0.3828, 0, 0.7075], ["O", "8j", 0.191, 0.1863, 0.2993]], "relaxed_in": "r²SCAN+U (U = 3 eV on W)", "starting_structure": "a calculated one from the Alexandria database", "slab": {"atoms": 54, "thickness_A": 15.8, "surface_cell": {"a": 5.45, "b": 9.06, "gamma": 94.0}}}, "values": {"surface_energy_J_per_m2": 0.79, "ionisation_energy_eV": 2.94, "electron_affinity_eV": 1.02, "ionisation_energy_hse06_eV": 2.7, "electron_affinity_hse06_eV": 0.86, "gap_at_face_eV": 1.77, "filled_surface_states_above_valence_top_eV": 0.15, "tensile_surface_stress_averaged_over_directions_N_per_m": -0.9, "outer_atoms_move_out_from_slab_middle_A": {"Sr": -0.47}, "moment_within_spheres_of_topmost_atoms_μB": {"W": 0.43}, "their_moment_within_spheres_in_the_crystal_μB": {"W": 0.45}}, "ground_state": {"method": "r²SCAN+U", "program": "dft", "energy_above_hull_meV_per_atom": 80, "magnetic_order": "ferromagnetic", "kind_of_order_is_decided_in_this_method": false}, "notes_on_the_results": {"notes": ["In HSE06 the crystal and the slab may have their open shells in different states, so its band edges are less sure.", "The remaining notes are on the crystal's structure and ground state.", "Started from a learned potential's guess instead, DFT relaxes the crystal into another form, with space group C2/m and 14.03 Å³ per atom, which is 4 meV per atom lower.", "The magnetic order is undecided, since the lowest states are too close to rank with confidence.", "The gap depends on the order: in r²SCAN+U and on the same k-points, another state, with opposed spins and no net moment, has a gap that is 0.14 eV wider.", "A U works against bonds between atoms of Mo or W, and favours moments in their place: in our tests with r²SCAN, it removed the pairs of MoO₂'s measured structure, and took the real La₂Mo₂O₇ from 9 to 67 meV per atom above the hull. Here such atoms have moments and lie near enough to bond, so those moments, the structure and any gap may be false, and the crystal may seem more stable than it is."]}, "run_times": {"this_property": ["The learned potential PET-OMat, first guess at the structure, which DFT may not use (9 atoms): 10 s on 4 vCPUs (AMD EPYC).", "The learned potential PET-OMat, screening and relaxations of candidate slabs, 3 runs (at most 96 atoms): from 60 s (1 face) to 5.8 min (13 faces) on 16 vCPUs (Intel Xeon), summing to 8.3 min.", "r²SCAN+U relaxation in a fixed cell, 9 runs (spin-polarised): from 12 s (9 atoms, 84 k-points, 7 steps) to 4.2 min (27 atoms, 12 k-points, cell with vacuum, 11 steps) on 16 vCPUs (AMD EPYC), summing to 14 min.", "r²SCAN+U single point, 2 runs (9 atoms, spin-polarised): 11 s (84 k-points) and 15 s (96 k-points) on 4 vCPUs (AMD EPYC).", "r²SCAN+U single point, 10 runs (spin-polarised): from 15 s (27 atoms, 6 k-points, cell with vacuum) to 70 s (54 atoms, 12 k-points, cell with vacuum) on 16 vCPUs (AMD EPYC), summing to 6.7 min.", "r²SCAN+U single point with band energies, 3 runs (12 k-points, spin-polarised, cell with vacuum): from 2.9 min (45 atoms, bands at 29 k-points) to 3.5 min (54 atoms, bands at 29 k-points) on 16 vCPUs (AMD EPYC), summing to 9.8 min.", "r²SCAN+U single point with band energies (9 atoms, 4×4×4 k-mesh, bands at 1 k-point, spin-polarised): 11 s on 4 vCPUs (AMD EPYC).", "HSE06 single point with band energies (9 atoms, 4×4×4 k-mesh, bands at 3 k-points, spin-polarised): 20 s on 16 vCPUs (AMD EPYC).", "PBEsol+U single point, 2 runs (9 atoms, 3×3×3 k-mesh, spin-polarised): 3 to 4 s each on 4 vCPUs (Intel Xeon 6975P-C).", "PBEsol+U search for the lowest filling of the orbitals (9 atoms, 3×3×3 k-mesh, spin-polarised, light settings): 25 s on 4 vCPUs (Intel Xeon 6975P-C).", "HSE06 single point with band energies (9 atoms, 4×4×4 k-mesh, bands at 3 k-points, spin-polarised): 62 s on 16 vCPUs (Intel Xeon).", "HSE06 single point, 3 runs (6 k-points, spin-polarised, cell with vacuum): from 13 min (27 atoms) to 26 min (36 atoms) on 16 vCPUs (AMD EPYC), summing to 58 min.", "Together these used 26 vCPU-hours.", "These runs were for 3 cuts of its faces together."]}}